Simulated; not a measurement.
{"formula": "NiFe3Sn2(PO4)6", "space_group": "R3", "property": "relaxed structure and formation energy", "method": {"name": "r²SCAN+U (U = 2.4 eV on Ni and 2.5 eV on Fe)", "program": "dft", "known_error": "On oxides and halides with a U in our tests, it missed measured formation enthalpies by 0.03 eV per atom and volumes by 1% on average. Its competing phases and elements may have used any of our builds. Put on one zero, their energies agreed within 0.13 meV per atom in nine of ten, but about one magnetic run in fifty ended in another state."}, "notes": ["A learned potential took the relaxation's first steps, and DFT finished it. No distortion of lower symmetry was looked for, except any that an order of spins or orbitals brings, so the crystal may be unstable against one.", "The values with spin–orbit coupling rest on a further run, with no atom moved and the spins started along c. All the others leave it out.", "The hull is built from a list of measured and predicted phases of these elements, in the same method. Most of those were relaxed by a learned potential and then loosely by DFT, which in a few left the potential's cell as it was.", "The energies of the metals with a U, and of O₂, F₂ and Cl₂, each have a shift that is fitted to measured formation enthalpies.", "A label such as Fe1 counts that element's sites, in the structure's order.", "The formation energy is relative to Ni's fitted energy, Fe's fitted energy, grey Sn, black P (measured enthalpies usually start from red P or else from white P, which lies higher) and O₂'s fitted energy.", "In our tests on oxides, the gap in r²SCAN with a U missed measured ones by 0.5 eV on average, and was about as often too wide as too narrow.", "r²SCAN+U can choose the wrong magnetic order, or give one to a crystal that really has none."], "caution": "Some of these results are doubtful; see the notes after them.", "structure": {"cell": {"a": 8.666, "c": 20.202}, "sites": [["Ni", "3a", 0, 0, -0.0004], ["Fe", "3a", 0, 0, 0.2016], ["Fe", "3a", 0, 0, 0.5067], ["Fe", "3a", 0, 0, 0.7009], ["Sn", "3a", 0, 0, 0.3541], ["Sn", "3a", 0, 0, 0.8517], ["P", "9b", 0.0002, 0.3029, 0.605], ["P", "9b", 0.0346, 0.6643, 0.7687], ["O", "9b", 0.0189, 0.8111, 0.1636], ["O", "9b", 0.0075, 0.2204, 0.6688], ["O", "9b", 0.0005, 0.1688, 0.2793], ["O", "9b", 0.0087, 0.828, 0.7824], ["O", "9b", 0.1262, 0.669, 0.7059], ["O", "9b", 0.1413, 0.4594, 0.2115], ["O", "9b", 0.1662, 0.6706, 0.0948], ["O", "9b", 0.1628, 0.4921, 0.5904]], "relaxed_in": "r²SCAN+U (U = 2.4 eV on Ni and 2.5 eV on Fe)", "before_relaxation": {"source": "a calculated one from the Materials Project", "space_group": "R3", "cell": {"a": 8.691, "c": 21.123}, "sites": [["Ni", "3a", 0, 0, 0], ["Fe", "3a", 0, 0, 0.2039], ["Fe", "3a", 0, 0, 0.5004], ["Fe", "3a", 0, 0, 0.7029], ["Sn", "3a", 0, 0, 0.3533], ["Sn", "3a", 0, 0, 0.8534], ["P", "9b", 0.0013, 0.2949, 0.6011], ["P", "9b", 0.0411, 0.6678, 0.7699], ["O", "9b", 0.0017, 0.8033, 0.1636], ["O", "9b", 0.0075, 0.2029, 0.662], ["O", "9b", 0.0142, 0.1827, 0.2739], ["O", "9b", 0.0162, 0.8383, 0.7789], ["O", "9b", 0.1317, 0.6729, 0.7089], ["O", "9b", 0.1393, 0.4674, 0.2084], ["O", "9b", 0.1625, 0.6761, 0.0993], ["O", "9b", 0.1694, 0.4866, 0.5927]]}}, "values": {"formation_energy_eV_per_atom": -2.129, "energy_above_hull_meV_per_atom": 86, "band_gap_eV": 0.59, "gap_is_direct": false, "least_direct_gap_eV": 0.61, "density_g_per_cm3": 3.92, "volume_Å3_per_atom": 12.16, "magnetic_order": "ferrimagnetic", "kind_of_order_is_decided_in_this_method": true, "net_moment_μB_per_formula_unit": 2.0, "formation_energy_with_spin_orbit_eV_per_atom": -2.127, "band_gap_with_spin_orbit_eV": 0.59, "dimensions_of_bonding": 3, "is_polar": true, "nearest_neighbours_Å": {"P–O": 1.49, "Fe–O": 1.89, "Ni–O": 1.98, "Sn–O": 2.07}, "neighbours": {"Ni": "6 O (3 at 1.98 and 3 at 2.14 Å) [NiO₆ octahedron, angles 74 to 105°]", "Fe1 and Fe2": "6 O (3 at 1.89 to 1.90 and 3 at 2.14 to 2.16 Å) [FeO₆ octahedron, uneven bonds, angles 72 to 105°]", "Fe3": "6 O (3 at 1.99 and 3 at 2.25 Å) [FeO₆ octahedron, uneven bonds, angles 72 to 110°]", "Sn1 and Sn2": "6 O at 2.07 to 2.10 Å", "P1 and P2": "4 O at 1.49 to 1.59 Å", "O1, O2 and O6": "1 P at 1.49 to 1.52 Å and 1 Fe at 1.89 to 1.99 Å (P–O–Fe 139 to 149°)", "O3, O4 and O7": "1 P at 1.57 to 1.59 Å, 1 Sn at 2.07 to 2.10 Å and 1 Fe at 2.14 to 2.25 Å", "O5": "1 P at 1.49 Å and 1 Ni at 1.98 Å (P–O–Ni 145°)", "O8": "1 P at 1.56 Å, 1 Sn at 2.09 Å and 1 Ni at 2.14 Å"}, "shortest_distances_of_other_pairs_Å": {"Ni–Sn": 2.99, "Fe–Sn": 3.05, "Fe–Fe": 3.92}, "lowest_mixture_of_other_formulas": [{"formula": "SnP2O7", "space_group": "P-1", "share_of_atoms": 0.432, "formation_energy_eV_per_atom": -2.341, "structure_is_from": "the Materials Project"}, {"formula": "Fe7(PO4)6", "space_group": "P-1", "share_of_atoms": 0.343, "formation_energy_eV_per_atom": -2.199, "structure_is_from": "the Materials Project"}, {"formula": "NiFeO(PO4)", "space_group": "Pnma", "share_of_atoms": 0.148, "formation_energy_eV_per_atom": -2.005, "structure_is_from": "the Materials Project"}, {"formula": "Ni3(PO4)2", "space_group": "P2_1/c", "share_of_atoms": 0.04, "formation_energy_eV_per_atom": -1.996, "structure_is_from": "the Materials Project"}, {"formula": "SnO2", "space_group": "P4_2/mnm", "share_of_atoms": 0.037, "formation_energy_eV_per_atom": -1.968, "structure_is_from": "the Materials Project"}], "energy_above_that_mixture_meV_per_atom": 86}, "notes_on_the_results": {"notes": ["Through its 6 O, Ni shares a face with 1 Sn, and corners with 6 P. Through its 6 O, each Fe shares a face with 1 Sn, and corners with 6 P. Through its 6 O, Sn1 shares faces with 2 Fe, and corners with 6 P. Through its 6 O, Sn2 shares faces with 1 Ni and 1 Fe, and corners with 6 P. Through its 4 O, each P shares corners with 1 Ni, 3 Fe and 2 Sn.", "No other structure of this formula was found to lie lower.", "Occupations of the d shells' natural orbitals, out of 1 for each spin, with U = 2.5 eV on Fe and 2.4 eV on Ni: Ni, majority 1.00 × 3, 0.99 × 2 and minority 1.00 × 2, 0.99, 0.11 × 2; Fe1, majority 1.00, 0.99 × 4 and minority 0.21 × 2, 0.12 × 2, 0.08; Fe2, majority 1.00, 0.99 × 4 and minority 0.20 × 2, 0.14, 0.11 × 2; Fe3, majority 1.00 × 2, 0.99 × 3 and minority 0.93, 0.10 × 2, 0.04 × 2.", "The electrons with a U may settle in several states, and this is the lowest that a search found in this cell.", "The band gap is indirect, from the zone-boundary point k = (0, 0.5, 1) to Γ. Both edges of the gap belong to the minority spin. The least direct gap within one spin lies at the zone-boundary point k = (0, 0, 1.5). Here k is in the reciprocal axes of the conventional cell."]}, "run_times": {"relaxation_and_ground_state": ["The learned potential PET-OMat, first guess at the structure, which DFT may not use (36 atoms): 9 s on 4 vCPUs (Intel Xeon).", "r²SCAN+U single point, 42 runs (spin-polarised): from 16 s (36 atoms, 3×3×3 k-mesh) to 4.7 min (72 atoms, 64 k-points) on 16 vCPUs, summing to 48 min.", "r²SCAN+U single point, 2 runs (36 atoms, 16 k-points, spin-polarised, light settings): 25 to 36 s each on 4 vCPUs.", "r²SCAN+U search for the lowest filling of the orbitals, 2 runs (36 atoms, 9 k-points, spin-polarised, light settings): 26 s to 6.9 min each on 4 vCPUs.", "r²SCAN+U relaxation, 3 runs (spin-polarised): from 46 s (36 atoms, 50 k-points, 7 steps) to 4.0 min (72 atoms, 24 k-points, 7 steps) on 16 vCPUs (AMD EPYC), summing to 6.1 min.", "r²SCAN+U single point (36 atoms, 50 k-points, light settings): 22 s on 16 vCPUs (AMD EPYC).", "r²SCAN+U single point with band energies, 3 runs (36 atoms, spin-polarised): from 18 s (3×3×3 k-mesh, bands at 15 k-points) to 61 s (128 k-points, bands at 71 k-points) on 16 vCPUs (AMD EPYC), summing to 2.1 min.", "r²SCAN+U+SOC single point with band energies (36 atoms, 3×3×3 k-mesh, bands at 15 k-points): 37 s on 16 vCPUs (AMD EPYC).", "Together these used 16 vCPU-hours."]}}